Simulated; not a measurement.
{"formula": "ScPaTiO6", "space_group": "P-31c", "property": "effective masses", "method": {"name": "r²SCAN without spin–orbit coupling or phonons, as the bare bands' conductivity masses, averaged over each edge's carriers at 300 K", "program": "The DFT code and BoltzTraP2 26.3.1"}, "notes": ["A carrier's mass is the harmonic mean over directions.", "The distance to the next band is the least at one k-point, among the states within 0.1 eV of the edge.", "In reality an actinide's 5f bands are much changed by spin–orbit coupling and by correlation, which are left out, so the figures for any edge that is made of them are only a rough guide.", "The remaining notes are on the crystal's structure and ground state.", "Few compounds of Pa have been made, so a missing competing phase is likelier than usual.", "Where empty 5f levels set the gap, that in r²SCAN can be far narrower than a hybrid functional's, and we haven't tested it against measurement."], "caution": "Some of these results are doubtful; see the notes after them.", "structure": {"cell": {"a": 5.205, "c": 9.484}, "sites": [["Sc", "2c", "1/3", "2/3", 0.25], ["Pa", "2b", 0, 0, 0], ["Ti", "2d", "2/3", "1/3", 0.25], ["O", "12i", 0.0192, 0.3529, 0.6349]], "relaxed_in": "r²SCAN", "starting_structure": "a calculated one from the Alexandria database"}, "values": {"electron_mass_mₑ": 3.2, "electron_masses_by_direction_mₑ": {"in the ab plane": 3.3, "along c": 3.0}, "electron_density_of_states_mass_mₑ": 5.9, "effective_density_of_conduction_states_at_300_K_per_cm3": 3.6e+20, "conduction_bottom_at": "M", "distance_to_the_next_conduction_band_eV": 0.05, "hole_mass_mₑ": 2.2, "hole_masses_by_direction_mₑ": {"in the ab plane": 7.1, "along c": 0.94}, "hole_density_of_states_mass_mₑ": 3.3, "effective_density_of_valence_states_at_300_K_per_cm3": 1.5e+20, "valence_top_at": "Γ", "distance_to_the_next_valence_band_eV": 0.32}, "ground_state": {"method": "r²SCAN", "program": "dft", "energy_above_hull_meV_per_atom": 52, "magnetic_order": "none"}, "notes_on_the_results": {"on_the_method": {"known_error": "We have no test on bands as narrow as its electrons', whose masses depend strongly on the functional, and whose real carriers often hop as small polarons."}}, "run_times": {"this_property": ["r²SCAN single point with band energies (18 atoms, 48 k-points, bands at 40 k-points): 17 s on 4 vCPUs (Intel Xeon).", "r²SCAN single point with band energies, 4 runs (18 atoms, 48 k-points): from 11 s (bands at 100 k-points) to 44 s (bands at 320 k-points) on 16 vCPUs (Intel Xeon), summing to 1.9 min.", "BoltzTraP2, band interpolation and Boltzmann transport (18 atoms, 11 bands, 349 irreducible k-points): 15 s on 4 vCPUs (AMD EPYC).", "Together these used 33 vCPU-minutes."]}}